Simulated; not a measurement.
{"formula": "Y2AuS", "space_group": "Cmcm", "property": "relaxed structure and formation energy", "method": {"name": "r²SCAN", "program": "our DFT code", "known_error": "On compounds other than oxides and halides in our tests, it missed measured formation enthalpies by 0.06 eV per atom and volumes by 1.6% on average. Its competing phases and elements may have used any of our builds. Put on one zero, their energies agreed within 0.13 meV per atom in nine of ten, but about one magnetic run in fifty ended in another state."}, "notes": ["A learned potential took the relaxation's first steps, and DFT finished it. No distortion of lower symmetry was looked for, except any that an order of spins or orbitals brings, so the crystal may be unstable against one.", "The values with spin–orbit coupling rest on a further run, with no atom moved. All the others leave it out. In our tests on six compounds, our DFT code and VASP differed by 0.01 eV per atom on average in the coupling's effect on the formation energy.", "The hull is built from a list of measured and predicted phases of these elements, in the same method. Most of those were relaxed by a learned potential and then loosely by DFT, which in a few left the potential's cell as it was.", "In our tests the cohesive energies of 22 transition metals missed by 0.4 eV per atom on average, and a compound carries its elements' errors in proportion.", "The states at the Fermi level are averaged over about 0.1 eV.", "A label such as Y1 counts that element's sites, in the structure's order.", "The formation energy is relative to hcp Y (ferromagnetic in r²SCAN, unlike the real metal; the moments lower that metal by about 40 meV per Y atom), fcc Au and orthorhombic S₈.", "Our list of phases has no other structure of this formula, so none was compared."], "structure": {"cell": {"a": 3.923, "b": 22.583, "c": 4.119}, "sites": [["Y", "4c", 0, 0.0707, 0.25], ["Y", "4c", 0, 0.3142, 0.25], ["Au", "4c", 0, 0.4538, 0.25], ["S", "4c", 0, 0.1928, 0.25]], "relaxed_in": "r²SCAN", "before_relaxation": {"source": "a calculated one from the Alexandria database", "space_group": "Cmcm", "cell": {"a": 3.95, "b": 22.715, "c": 4.123}, "sites": [["Y", "4c", 0, 0.0718, 0.25], ["Y", "4c", 0, 0.3133, 0.25], ["Au", "4c", 0, 0.4542, 0.25], ["S", "4c", 0, 0.1929, 0.25]]}}, "values": {"formation_energy_eV_per_atom": -1.605, "energy_above_hull_meV_per_atom": 5, "cohesive_energy_eV_per_atom": 5.26, "band_gap_eV": 0.0, "states_at_fermi_level_per_eV_per_atom": 0.47, "unenhanced_sommerfeld_coefficient_mJ_per_K2_per_mol_of_atoms": 1.11, "density_g_per_cm3": 7.41, "volume_Å3_per_atom": 22.81, "magnetic_order": "none", "formation_energy_with_spin_orbit_eV_per_atom": -1.628, "band_gap_with_spin_orbit_eV": 0.0, "states_at_fermi_level_with_spin_orbit_per_eV_per_atom": 0.47, "dimensions_of_bonding": 3, "is_polar": false, "nearest_neighbours_Å": {"Y–S": 2.74, "Y–Au": 2.9}, "neighbours": {"Y1": "1 S at 2.76 Å and 6 Au (4 at 2.90 and 2 at 3.29 Å)", "Y2": "5 S (1 at 2.74 and 4 at 2.85 Å) and 1 Au at 3.15 Å", "Au": "7 Y (4 at 2.90, 1 at 3.15 and 2 at 3.29 Å) and 2 Au at 2.93 Å", "S": "6 Y (1 at 2.74, 1 at 2.76 and 4 at 2.85 Å) [SY₆ octahedron, angles 87 to 93°]"}, "shortest_distances_of_other_pairs_Å": {"Y–Y": 3.8}, "lowest_mixture_of_other_formulas": [{"formula": "YAu", "space_group": "Cmcm", "share_of_atoms": 0.5, "formation_energy_eV_per_atom": -0.957, "structure_is_from": "the Materials Project"}, {"formula": "YS", "space_group": "Fm-3m", "share_of_atoms": 0.5, "formation_energy_eV_per_atom": -2.264, "structure_is_from": "the Materials Project"}], "energy_above_that_mixture_meV_per_atom": 5}, "notes_on_the_results": {"notes": ["Through its 1 S, Y1 shares corners with 5 Y (Y–S–Y 87 to 180°). Through its 5 S, Y2 shares edges with 8 Y, and corners with 9 Y (Y–S–Y 87 to 180°). That count leaves out Au.", "The relaxed crystal is itself among the listed phases, one from Alexandria.", "No lower state came from starting with parallel or opposed spins."]}, "run_times": {"relaxation_and_ground_state": ["The learned potential PET-MAD, first guess at the structure, which DFT may not use (8 atoms): 11 s on 4 vCPUs (Intel Xeon).", "Our DFT code, r²SCAN single point, 11 runs (8 atoms): from 8 s (243 k-points, light settings) to 30 s (243 k-points, spin-polarised, light settings) on 4 vCPUs (AMD EPYC), summing to 3.2 min.", "Our DFT code, r²SCAN single point, 3 runs (16 atoms, spin-polarised, light settings): from 10 s (100 k-points) to 24 s (144 k-points) on 16 vCPUs (AMD EPYC), summing to 49 s.", "Our DFT code, r²SCAN relaxation (8 atoms, 200 k-points, 5 steps): 14 s on 16 vCPUs (AMD EPYC).", "Our DFT code, r²SCAN single point with band energies (8 atoms, 240 k-points, bands at 254 k-points): 9 s on 16 vCPUs (AMD EPYC).", "Our DFT code, r²SCAN single point with density of states (8 atoms, 100 k-points, 800-point k-mesh for the density of states): 19 s on 4 vCPUs (AMD EPYC).", "Our DFT code, r²SCAN+SOC single point with density of states (8 atoms, 100 k-points, 800-point k-mesh for the density of states): 17 s on 16 vCPUs (AMD EPYC).", "Together these used 38 vCPU-minutes."]}}